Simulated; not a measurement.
{"formula": "Cu2CdGeTeS3", "space_group": "Cm", "property": "Raman spectrum", "method": {"name": "harmonic modes at Γ, from force constants, Born charges and Raman tensors by perturbation theory in r²SCAN, with Placzek's formula for a powder's areas at 532 nm and 300 K, off resonance", "program": "The DFT code, with our own scripts for the modes, their symmetries and their areas", "known_error": "In our tests on 40 insulators, half of 110 measured Raman lines were met within 1.4%, and nine in ten within 7%."}, "notes": ["Strongest means of largest area. Widths aren't calculated, and a narrow line may stand taller.", "Only a few kinds of bond are examined in naming a mode's motion, so it may also stretch others.", "Copper's filled 3d levels lie too high in r²SCAN, which often makes the gap far too narrow, so the electrons' response may be several times too large.", "Stability away from Γ wasn't calculated.", "The values leave out spin–orbit coupling.", "The remaining notes are on the crystal's structure and ground state.", "r²SCAN puts Cu's and Ag's filled d levels too high, so such a compound's gap is typically 0.6 to 1.1 eV too narrow, and can close."], "caution": "Some of these results are doubtful; see the notes after them.", "structure": {"cell": {"a": 8.033, "b": 7.992, "c": 6.672, "beta": 125.58}, "sites": [["Cu", "4b", 0, 0.2234, 0], ["Cd", "2a", 0.4881, 0, 0.4547], ["Ge", "2a", 0.9656, 0, 0.4669], ["Te", "2a", 0.3575, 0, 0.7596], ["S", "2a", 0.8784, 0, 0.7346], ["S", "4b", 0.3474, 0.2754, 0.2073]], "relaxed_in": "r²SCAN", "starting_structure": "a calculated one from the Open Quantum Materials Database"}, "values": {"lines_allowed_by_symmetry": 21, "strongest_line_cm-1": null, "strongest_line_percent_of_area": null, "strongest_line_efficiency_1e-9_per_cm_per_sr": null, "total_efficiency_1e-9_per_cm_per_sr": null, "lines": [{"frequency_cm-1": 55, "symmetry": "A′", "area_percent_of_strongest": null, "kinetic_energy_and_motion": "Cu 43%, Cd 30%"}, {"frequency_cm-1": 55, "symmetry": "A″", "area_percent_of_strongest": null, "kinetic_energy_and_motion": "Cd 49%, Cu 23%, Te 16%"}, {"frequency_cm-1": 75, "symmetry": "A″", "area_percent_of_strongest": null, "kinetic_energy_and_motion": "Cu 85%"}, {"frequency_cm-1": 76, "symmetry": "A′", "area_percent_of_strongest": null, "kinetic_energy_and_motion": "Cd 62%, Ge 16%"}, {"frequency_cm-1": 96, "symmetry": "A′", "area_percent_of_strongest": null, "kinetic_energy_and_motion": "Cu 53%, Te 19%, Ge 18%"}, {"frequency_cm-1": 101, "symmetry": "A″", "area_percent_of_strongest": null, "kinetic_energy_and_motion": "Cu 68%, Ge 19%"}, {"frequency_cm-1": 134, "symmetry": "A′", "area_percent_of_strongest": null, "kinetic_energy_and_motion": "Cu 75%"}, {"frequency_cm-1": 149, "symmetry": "A′", "area_percent_of_strongest": null, "kinetic_energy_and_motion": "Cd 34%, Cu 28%, Te 25%"}, {"frequency_cm-1": 149, "symmetry": "A″", "area_percent_of_strongest": null, "kinetic_energy_and_motion": "Cu 43%, Ge 26%, Cd 18%"}, {"frequency_cm-1": 163, "symmetry": "A″", "area_percent_of_strongest": null, "kinetic_energy_and_motion": "Te 51%, Cu 39%"}, {"frequency_cm-1": 170, "symmetry": "A′", "area_percent_of_strongest": null, "kinetic_energy_and_motion": "Te 34%, Cu 27%, Ge 19%"}, {"frequency_cm-1": 224, "symmetry": "A′", "area_percent_of_strongest": null, "kinetic_energy_and_motion": "Ge 42%, Te 35%, S 20%"}, {"frequency_cm-1": 240, "symmetry": "A′", "area_percent_of_strongest": null, "kinetic_energy_and_motion": "S 73%, Cu 17%; stretches Cu–S"}, {"frequency_cm-1": 243, "symmetry": "A″", "area_percent_of_strongest": null, "kinetic_energy_and_motion": "S 85%"}, {"frequency_cm-1": 258, "symmetry": "A″", "area_percent_of_strongest": null, "kinetic_energy_and_motion": "S 93%; stretches Cu–S"}, {"frequency_cm-1": 269, "symmetry": "A′", "area_percent_of_strongest": null, "kinetic_energy_and_motion": "S 83%"}, {"frequency_cm-1": 278, "symmetry": "A″", "area_percent_of_strongest": null, "kinetic_energy_and_motion": "S 90%; stretches Cu–S"}, {"frequency_cm-1": 279, "symmetry": "A′", "area_percent_of_strongest": null, "kinetic_energy_and_motion": "S 89%"}, {"frequency_cm-1": 322, "symmetry": "A′", "area_percent_of_strongest": null, "kinetic_energy_and_motion": "S 85%; stretches Ge–S"}, {"frequency_cm-1": 329, "symmetry": "A″", "area_percent_of_strongest": null, "kinetic_energy_and_motion": "S 74%, Ge 26%; stretches Ge–S"}, {"frequency_cm-1": 352, "symmetry": "A′", "area_percent_of_strongest": null, "kinetic_energy_and_motion": "S 73%, Ge 27%; stretches Ge–S"}], "optical_modes_by_where_symmetry_allows_them": {"Raman and infrared": "12A′ + 9A″"}, "mean_electronic_permittivity": 9.58}, "ground_state": {"method": "r²SCAN", "program": "dft", "energy_above_hull_meV_per_atom": 41, "magnetic_order": "none"}, "notes_on_the_results": {"notes": ["In r²SCAN the least direct gap is only 0.50 eV, under our limit of 0.7 eV, below which a response of third order depends strongly on the gap, and may not be converged. So the lines' areas are unsettled, and nothing that rests on them counts as a value.", "By the unsettled areas, the line of largest area, at 322 cm⁻¹ and of symmetry A′, has an efficiency of 28475 × 10⁻⁹ per cm and steradian, and 34% of the area of all the transverse lines. Together, they have 83993 × 10⁻⁹ per cm and steradian.", "The line at 224 cm⁻¹ is 65% as strong as the strongest, so the calculation's error could make them change places.", "In the vibration at 322 cm⁻¹, with the largest move of an atom taken as 0.1 Å, the first-order changes of length include +0.10 to +0.12 Å for Ge–S (2.27 to 2.28 Å long), −0.04 to −0.03 Å for Cu–S (2.29 to 2.32 Å long), −0.04 to −0.01 Å for Cd–S (2.55 to 2.58 Å long, and changing most at 2.58) and −0.05 Å for Ge–Te (2.56 Å long).", "For the three strongest lines by the unsettled areas, the sites with at least 15% of the kinetic energy are: S2 (60%) and S1 (25%) in the A′ line at 322 cm⁻¹; Ge (42%), Te (35%) and S2 (15%) in the A′ line at 224 cm⁻¹; S2 (73%) and Cu (17%) in the A′ line at 240 cm⁻¹. An element's sites are numbered in the structure's order.", "With a least direct gap of only 0.50 eV in r²SCAN, the Raman strengths are rough, and in our test a gap of 1.2 eV gave ZnO the wrong strongest line. They grow fast as a gap narrows, so any error in the gap shows in them, and a laser of 2.33 eV that is near the real gap, or above it, gives other strengths, by resonance.", "Polar modes are given at their transverse frequencies, with only the Raman area that is scattered within about 15 cm⁻¹ of those. Their longitudinal and oblique waves scatter at other frequencies, up to 365 cm⁻¹, and are left out of the lines, the total and the shares."]}, "run_times": {"this_property": ["r²SCAN DFPT Γ-point phonons, permittivity and Born charges with their ground state (8 atoms, 245 k-points, further k-points of its own for the field's response): 3.0 min on 16 vCPUs (AMD EPYC).", "r²SCAN DFPT Raman tensors and χ⁽²⁾ with their ground state (8 atoms, 4×4×4 k-mesh, 384-point k-mesh for the density and further k-points of its own for the field's response): 22 min on 16 vCPUs (AMD EPYC).", "Together these used 6.6 vCPU-hours."]}}